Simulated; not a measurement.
{"formula": "HgZrI4", "space_group": "C2/c", "property": "Bader charges", "method": {"name": "r²SCAN+rVV10, with Bader's analysis of the density", "program": "our DFT code", "known_error": "In our tests on over 100 crystals, our DFT code's and VASP's mean charges of an element differed by 0.01 e in the median, and by about 0.3 e at most, in perchlorates, where our DFT code's match a calculation with all the electrons."}, "notes": ["Sites are numbered by element in the order of the structure's list, and are given only where an element's atoms differ by 0.05 e or more.", "A Bader charge is not an oxidation state: in a salt it's usually smaller, and in an alloy it also counts how the atoms share the space.", "Our own script averages the atoms' charges, and gives any maximum of the density on a bond between two like atoms of a non-metal or metalloid to those atoms.", "The values leave out spin–orbit coupling.", "The remaining notes are on the crystal's structure and ground state.", "The gap of a halide in r²SCAN+rVV10 is typically 25 to 35% too narrow, by our tests."], "values": {"mean_charges_e": {"Hg": 0.01, "Zr": 1.98, "I": -0.5}, "charges_of_unlike_sites_e": {"I1": -0.53, "I2": -0.46}, "mean_basin_volumes_Å3": {"Hg": 44.2, "Zr": 14.5, "I": 46.8}}, "structure": {"cell": {"a": 10.41, "b": 15.741, "c": 7.002, "beta": 115.97}, "sites": [["Hg", "4e", 0, 0.0571, 0.25], ["Zr", "4e", 0, 0.5838, 0.25], ["I", "8f", 0.1749, 0.4397, 0.1974], ["I", "8f", 0.1837, 0.3035, 0.7072]], "relaxed_in": "r²SCAN+rVV10", "starting_structure": "a calculated one from the Alexandria database"}, "ground_state": {"method": "r²SCAN+rVV10", "program": "our DFT code", "energy_above_hull_meV_per_atom": 84, "magnetic_order": "none"}, "notes_on_the_results": {"notes": ["The basins leave out 5% of the cell, where the density is under 0.001 electrons per bohr³."]}, "run_times": {"this_property": ["Our DFT code, r²SCAN+rVV10 single point with Bader charges (12 atoms, 80 k-points): 28 s on 16 vCPUs (Intel Xeon)."]}}